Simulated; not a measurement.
{"formula": "Mg13Fe", "space_group": "C2/m", "property": "relaxed structure and formation energy", "method": {"name": "r²SCAN", "program": "dft", "known_error": "On magnetic metals in our tests, it missed measured formation enthalpies by 0.08 eV per atom and volumes by 2% on average. Its competing phases and elements may have used any of our builds. Put on one zero, their energies agreed within 0.13 meV per atom in nine of ten, but about one magnetic run in fifty ended in another state."}, "notes": ["A learned potential took the relaxation's first steps, and DFT finished it. No distortion of lower symmetry was looked for, except any that an order of spins or orbitals brings, so the crystal may be unstable against one.", "The hull is built from a list of measured and predicted phases of these elements, in the same method. Most of those were relaxed by a learned potential and then loosely by DFT, which in a few left the potential's cell as it was.", "In our tests the cohesive energies of 22 transition metals missed by 0.4 eV per atom on average, and a compound carries its elements' errors in proportion.", "The states at the Fermi level are averaged over about 0.1 eV.", "A label such as Mg1 counts that element's sites, in the structure's order.", "Our list of phases has no other structure of this formula, so none was compared.", "r²SCAN puts the magnetic metals Cr, Fe and Co too low in energy beside many of their compounds, so one that has been made can seem unstable, most of all where that element is among its competing phases. In our tests, the formation energies of CoSb, Co₂P, Zr₂Co, HfCo₂, FeGe, FeSi and Cr₃Si lay about 0.1 to 0.2 eV per atom above measured ones, but those of Pt's alloys with Cr or Fe (CrPt₃, FePt, FePt₃ and Fe₃Pt) lay about as far below.", "A non-collinear magnetic order, of which none was calculated, may be lower.", "r²SCAN can give a metal moments that are too large, or that the real one lacks, and can choose the wrong order."], "caution": "Some of these results are doubtful; see the notes after them.", "values": {"formation_energy_eV_per_atom": 0.072, "energy_above_hull_meV_per_atom": 72, "cohesive_energy_eV_per_atom": 1.85, "band_gap_eV": 0.0, "states_at_fermi_level_per_eV_per_atom": 0.4, "unenhanced_sommerfeld_coefficient_mJ_per_K2_per_mol_of_atoms": 0.94, "density_g_per_cm3": 2.03, "volume_Å3_per_atom": 21.68, "magnetic_order": "antiferromagnetic", "kind_of_order_is_decided_in_this_method": true, "net_moment_μB_per_formula_unit": 0.0, "dimensions_of_bonding": 3, "is_polar": false, "nearest_neighbours_Å": {"Mg–Fe": 2.82, "Mg–Mg": 2.92}, "neighbours": {"Mg1": "2 Fe at 2.82 Å and 10 Mg (4 at 3.00, 2 at 3.07 and 4 at 3.15 Å) [icosahedron]", "Mg2": "12 Mg at 2.92 to 3.44 Å and 1 Fe at 2.95 Å", "Mg3": "10 Mg at 2.92 to 3.23 Å", "Mg4": "13 Mg at 2.99 to 3.77 Å and 1 Fe at 3.00 Å", "Mg5": "1 Fe at 2.90 Å and 12 Mg at 2.94 to 3.46 Å", "Fe": "12 Mg at 2.82 to 3.00 Å [icosahedron]"}, "lowest_mixture_of_other_formulas": [{"formula": "Mg", "share_of_atoms": 0.929}, {"formula": "Fe", "share_of_atoms": 0.071}], "energy_above_that_mixture_meV_per_atom": 72}, "structure": {"cell": {"a": 12.547, "b": 8.764, "c": 5.638, "beta": 101.66}, "sites": [["Mg", "2a", 0, 0, 0], ["Mg", "4i", 0.216, 0, 0.3691], ["Mg", "4i", 0.3888, 0, 0.0903], ["Mg", "8j", 0.0777, 0.2915, 0.3152], ["Mg", "8j", 0.1718, 0.1715, 0.809], ["Fe", "2c", 0, 0, 0.5]], "relaxed_in": "r²SCAN", "before_relaxation": {"source": "a guess, made by putting other elements into another crystal's structure, and relaxing or resizing it with learned potentials", "space_group": "C2/m", "cell": {"a": 12.392, "b": 8.709, "c": 5.734, "beta": 101.81}, "sites": [["Mg", "2a", 0, 0, 0], ["Mg", "4i", 0.2151, 0, 0.3675], ["Mg", "4i", 0.3891, 0, 0.0888], ["Mg", "8j", 0.0803, 0.2943, 0.3216], ["Mg", "8j", 0.1719, 0.1722, 0.8086], ["Fe", "2c", 0, 0, 0.5]]}}, "notes_on_the_results": {"notes": ["The formation energy is relative to hcp Mg and ferromagnetic bcc Fe.", "The relaxed crystal is itself among the listed phases, one built by analogy with a form of FeZn₁₃.", "In its magnetic order, a distortion strains the crystal by up to 0.9% and shifts atoms by up to 0.03 Å, which is averaged out in the structure that is given."]}, "run_times": {"relaxation_and_ground_state": ["The learned potential PET-OMat, first guess at the structure, which DFT may not use (14 atoms): 7 s on 4 vCPUs (Intel Xeon).", "r²SCAN single point (14 atoms, 30 k-points, spin-polarised): 19 s on 4 vCPUs (AMD EPYC).", "r²SCAN single point, 14 runs: from 6 s (14 atoms, 147 k-points, light settings) to 74 s (28 atoms, 162 k-points, spin-polarised) on 16 vCPUs (AMD EPYC), summing to 7.2 min.", "r²SCAN relaxation, 4 runs (spin-polarised): from 36 s (14 atoms, 147 k-points, 6 steps) to 2.4 min (28 atoms, 80 k-points, 6 steps) on 16 vCPUs (AMD EPYC), summing to 5.9 min.", "r²SCAN single point with band energies (28 atoms, 162 k-points, bands at 196 k-points, spin-polarised): 3.7 min on 16 vCPUs (AMD EPYC).", "Together these used 4.5 vCPU-hours."]}}